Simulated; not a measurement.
{"formula": "Cu2O", "space_group": "Pn-3m", "property": "a dopant's or impurity's charge states, levels and formation energy", "of": {"defect": "interstitial Mo"}, "series": ["Guests between the atoms in Cu2O (Pn-3m)", "Mo between the atoms in different crystals"], "results": {"r²SCAN": {"method": {"name": "r²SCAN supercell at one k-point, searched from several starting structures in PBEsol, corrected for its size, and set against HSE06's band edges", "program": "VASP 6.6.1 for the supercells and the alignment of the band edges, and our DFT code for the host's permittivities, gap in HSE06 and competing phases, with our own scripts for the search, the relaxations and the size correction", "known_error": "As it's run here, against 10 measured levels of interstitials (all in Si or Ge), this method was 0.08 eV off on average, or 7% of the gap (18% at worst), where guessing mid-gap is 27% off. Any that it didn't find in the gap (2) count as at its edge. That passed our mark. As it's run here, against 33 measured levels of 4d and 5d metals on a site (21 in Si or Ge), this method was 0.18 eV off on average, or 14% of the gap (35% at worst), and mostly too high, where guessing mid-gap is 26% off. Any that it didn't find in the gap (5) count as at its edge. That passed our mark. The tests of the method as it's run here weren't blind: the calculation, and our rules for which values count, were refined after results on those cases had been seen, though nothing was fitted to them. Formation energies were checked only for 8 interstitial 3d metals in Si, and were 0.43 eV (16%) from measured ones on average, and mostly too low.", "formation_energies": "They are VASP's, and aren't shifted to our DFT code's, since no repeat in that code gave one. Only one of the host's elements is set by our DFT code's formation energy of the host. VASP's PAW files here are lighter, and on 247 binary compounds such files' formation energies differed from our DFT code's by 2% on average, but by up to 0.6 eV an ion in oxides."}, "values": {"stable_charges": null, "transition_levels": null, "formation_energy_with_fermi_level_at_valence_band_top_eV": null, "formation_energy_with_fermi_level_in_mid_gap_eV": null}}, "HSE06": {"method": {"name": "HSE06 supercell at one k-point, with the atoms relaxed from where r²SCAN left them after a search in PBEsol, and corrected for its size", "program": "Our DFT code, after the semilocal runs in VASP 6.6.1, with our own scripts for the search, the relaxations and the size correction", "known_error": "As it's run here, against 9 measured levels of interstitials (all in Si or Ge), this method was 0.13 eV off on average, or 12% of the gap (28% at worst), where guessing mid-gap is 26% off. Any that it didn't find in the gap (2) count as at its edge. That missed our pass mark, since it lacked over a fifth of the levels. It gave no value for 1 more. As it's run here, against 33 measured levels of 4d and 5d metals on a site (21 in Si or Ge), this method was 0.12 eV off on average, or 10% of the gap (32% at worst), and mostly too high, where guessing mid-gap is 26% off. Any that it didn't find in the gap (6) count as at its edge. That passed our mark. The tests of the method as it's run here weren't blind: the calculation, and our rules for which values count, were refined after results on those cases had been seen, though nothing was fitted to them."}, "values": {"stable_charges": null, "transition_levels": null}}, "DD-RSH-CAM": {"method": {"name": "DD-RSH-CAM supercell at one k-point, with the atoms relaxed from where r²SCAN left them after a search in PBEsol, and also from where the other hybrid did, and corrected for its size", "program": "Our DFT code, after the semilocal runs in VASP 6.6.1, with our own scripts for the search, the relaxations and the size correction", "known_error": "As it's run here, against 9 measured levels of interstitials (all in Si or Ge), this method was 0.23 eV off on average, or 20% of the gap (54% at worst), and mostly too high, where guessing mid-gap is 26% off. Any that it didn't find in the gap (2) count as at its edge. That missed our pass mark, since it lacked over a fifth of the levels. It gave no value for 1 more. As it's run here, against 31 measured levels of 4d and 5d metals on a site (21 in Si or Ge), this method was 0.17 eV off on average, or 13% of the gap (32% at worst), and mostly too high, where guessing mid-gap is 25% off. Any that it didn't find in the gap (6) count as at its edge. That passed our mark. It gave no value for 2 more. The tests of the method as it's run here weren't blind: the calculation, and our rules for which values count, were refined after results on those cases had been seen, though nothing was fitted to them."}, "values": {"stable_charges": null, "transition_levels": null}}}, "agreement": "No functional gave this defect settled charges or levels, so there are none to compare. At a charge of +1 their spins differ, with a net moment of 1 μB in r²SCAN, 3 μB in HSE06 and 3 μB in DD-RSH-CAM.", "explaining_quantities": {"about": "These are for the first supercell, and the charges that came out stable, except those whose energy is only an estimate. Each functional relaxes from the last one's structure, and stops once it's predicted to gain under 8 meV more (16 in r²SCAN, after its first step), so distances may be a few hundredths of an Å off its own minimum, or still the last one's. One k-point can split bonds that should be equal, by as much as 6% for a soft centre in a narrow gap, and so a splitting of that size doesn't show a real distortion. A guest's move off its site may be false too. Orbitals are Kohn–Sham ones at the supercell's one k-point, which misses the band edges, and count from that functional's own valence-band top with no correction for the cell's charge, so they aren't transition levels. The nearest atoms needn't all be bonded.", "host_band_edges_on_r²SCAN's_structure_with_the_mean_potentials_aligned": {"r²SCAN": {"valence_band_top_eV": 0.0, "conduction_band_bottom_eV": 0.79}, "HSE06": {"valence_band_top_eV": -0.82, "conduction_band_bottom_eV": 1.21}}, "r²SCAN": {"moments_and_shares": "within VASP's atomic spheres", "by_charge": {"+3": {"is_settled": false, "nearest_atoms_Å": {"O": [1.91, 2.0, 2.03], "Cu": [2.39]}, "largest_move_of_a_host_atom_Å": 1.69, "the_cell's_moment_μB": 1, "moment_on_the_guest_μB": 0.74, "highest_filled_orbital": {"eV": -0.19, "percent_on_the_guest": 24}, "lowest_empty_orbital": {"eV": 0.19, "percent_on_the_guest": 48}}, "+1": {"is_settled": false, "nearest_atoms_Å": {"O": [1.89, 2.0], "Cu": [2.53, 2.54]}, "largest_move_of_a_host_atom_Å": 1.01, "the_cell's_moment_μB": 1, "moment_on_the_guest_μB": 0.67, "highest_filled_orbital": {"eV": -0.04, "percent_on_the_guest": 27}, "lowest_empty_orbital": {"eV": 0.45, "percent_on_the_guest": 31}}, "0": {"is_settled": false, "nearest_atoms_Å": {"O": [1.86, 2.01], "Cu": [2.49, 2.53]}, "largest_move_of_a_host_atom_Å": 1.06, "the_cell's_moment_μB": 0, "highest_filled_orbital": {"eV": 0.24, "percent_on_the_guest": 31}, "lowest_empty_orbital": {"eV": 1.0, "percent_on_the_guest": 25}}}}, "HSE06": {"moments_and_shares": "Hirshfeld's and Voronoi's, in our DFT code", "by_charge": {"+2": {"is_settled": false, "nearest_atoms_Å": {"O": [1.95, 2.01], "Cu": [2.59, 2.67]}, "largest_move_of_a_host_atom_Å": 2.21, "the_cell's_moment_μB": 4, "moment_on_the_guest_μB": 2.63, "highest_filled_orbital": {"eV": 0.26, "percent_on_the_guest": 24}, "lowest_empty_orbital": {"eV": 1.56, "percent_on_the_guest": 48}}, "+1": {"is_settled": false, "nearest_atoms_Å": {"O": [1.96, 2.03], "Cu": [2.36, 2.75]}, "largest_move_of_a_host_atom_Å": 1.98, "the_cell's_moment_μB": 3, "moment_on_the_guest_μB": 2.25, "highest_filled_orbital": {"eV": 0.36, "percent_on_the_guest": 13}, "lowest_empty_orbital": {"eV": 1.85, "percent_on_the_guest": 57}}, "0": {"is_settled": false, "nearest_atoms_Å": {"O": [1.82, 1.99], "Cu": [2.47, 2.53]}, "largest_move_of_a_host_atom_Å": 1.04, "the_cell's_moment_μB": 0, "highest_filled_orbital": {"eV": 0.44, "percent_on_the_guest": 34}, "lowest_empty_orbital": {"eV": 2.11, "percent_on_the_guest": 23}}}}, "DD-RSH-CAM": {"moments_and_shares": "Hirshfeld's and Voronoi's, in our DFT code", "by_charge": {"+2": {"is_settled": false, "nearest_atoms_Å": {"O": [1.97, 1.99], "Cu": [2.59, 2.71]}, "largest_move_of_a_host_atom_Å": 2.27, "the_cell's_moment_μB": 4, "moment_on_the_guest_μB": 2.28, "highest_filled_orbital": {"eV": 0.94, "percent_on_the_guest": 8}, "lowest_empty_orbital": {"eV": 2.65, "percent_on_the_guest": 48}}, "+1": {"is_settled": false, "nearest_atoms_Å": {"O": [1.94, 2.03], "Cu": [2.39, 2.72]}, "largest_move_of_a_host_atom_Å": 2.0, "the_cell's_moment_μB": 3, "moment_on_the_guest_μB": 2.09, "highest_filled_orbital": {"eV": 1.11, "percent_on_the_guest": 18}, "lowest_empty_orbital": {"eV": 2.82, "percent_on_the_guest": 51}}}}}, "structure": {"host": {"relaxed_in": "r²SCAN", "relaxed_by": "our DFT code", "origin_choice": 2, "cell": {"a": 4.247}, "sites": [["Cu", "4b", 0, 0, 0], ["O", "2a", 0.25, 0.25, 0.25]], "starting_structure": "a measured one from the Crystallography Open Database"}, "defect_in_r²SCAN": {"supercell_vectors_Å": [[0.0, -4.247, -8.493], [-8.493, 0.0, 4.247], [-4.247, 8.493, 0.0]], "the_16_nearest_atoms_from_the_guest_by_charge_Å": {"+3, not settled": [["O", -0.36, 1.23, 1.42], ["O", 1.64, -0.69, -0.9], ["O", -1.71, -0.41, -1.02], ["Cu", 1.2, 1.96, -0.67], ["Cu", -1.34, -2.3, -0.19], ["Cu", -1.04, 0.64, -2.44], ["Cu", -1.46, 0.07, 2.33], ["Cu", -1.1, 2.51, 0.16], ["Cu", 0.99, -1.75, 1.94], ["Cu", 0.97, -1.93, -2.12], ["O", 0.07, -2.96, 0.89], ["Cu", -3.15, 0.29, 0.05], ["Cu", 1.08, 2.44, 1.84], ["Cu", 2.92, -1.76, -0.05], ["Cu", 2.82, 0.32, -2.03], ["O", 2.02, -0.49, 2.8]], "+1, not settled": [["O", -0.03, -1.37, -1.3], ["O", -1.12, 1.17, 1.18], ["Cu", 2.49, 0.37, 0.23], ["Cu", 1.44, -1.42, 1.53], ["Cu", -0.74, -0.03, -2.43], ["Cu", 1.34, 1.5, -1.58], ["Cu", -0.68, -2.47, 0.08], ["Cu", -0.2, 0.28, 2.65], ["Cu", -0.34, 2.65, 0.18], ["Cu", -2.68, 0.33, 0.29], ["Cu", 1.96, -1.22, -1.54], ["O", 0.7, 3.44, -1.15], ["O", 0.97, -0.9, 3.51], ["O", 3.02, 1.62, 1.58], ["Cu", -2.64, -2.02, -1.87], ["O", -3.64, -0.87, -0.77]], "0, not settled": [["O", -0.06, -1.36, -1.28], ["O", -1.09, 1.19, 1.19], ["Cu", 2.43, 0.46, 0.32], ["Cu", -0.56, -2.46, 0.24], ["Cu", -0.65, 0.06, -2.45], ["Cu", 1.44, -1.42, 1.54], ["Cu", 1.32, 1.56, -1.56], ["Cu", -0.16, 0.3, 2.67], ["Cu", 1.98, -1.14, -1.46], ["Cu", -0.31, 2.7, 0.22], ["Cu", -2.69, 0.4, 0.32], ["Cu", -2.6, -1.98, -1.84], ["O", 0.74, 3.55, -1.05], ["O", -3.61, -0.82, -0.75], ["O", 1.06, -0.79, 3.56], ["O", -1.64, 1.47, -3.16]]}}}, "notes": {"on all the methods": ["Charges from +4 to 0 were calculated, in a supercell of 54 atoms whose images lie 9.5 Å apart. There, at one mean-value k-point, away from Γ, VASP relaxed 24 defect structures with PBEsol, and then, with r²SCAN, the best at each charge that the defect held. A relaxation stops, often at its first step in the second functional, once it is predicted to gain under 4 meV more in the first or 8 meV in the second (16 after its first step), and that gain is counted. One that runs out of steps may have up to 50 meV left. The size correction (after Kumagai and Oba) uses a static permittivity of 9.2.", "Only its likeliest places were calculated, so a lower one may have been missed.", "A guest that takes a host atom's site, and leaves that atom between the others, can count as this defect too, but the search often misses such forms. The values aren't compared with those of the two as separate defects, which may cost less.", "Only the nearest neighbours are listed, so longer bonds may be left out.", "Every value leaves out spin–orbit coupling, which in r²SCAN narrows the host's gap by 0.09 eV (11%).", "The host was relaxed with its symmetry kept. On a coarser k-mesh that both codes took, VASP's gap with the supercell's PAW files differs from our DFT code's in HSE06 by +0.007 eV (+0.4%), and in DD-RSH-CAM by +0.018 eV (+0.8%).", "DD-RSH-CAM's share of exact exchange comes from the electronic permittivity in r²SCAN, and wasn't made self-consistent. Fitted to the screening in the random-phase approximation on r²SCAN's bands, its inverse range is 1.37 Å⁻¹.", "The search can miss a lower structure. In the quickest 59 settled defects of a random sample, twelve further random starting structures at each charge that they held lowered the least energy at some Fermi level by over 0.1 eV in 8, in r²SCAN's first supercell, and by up to 1.3 eV (26% of that gap). This record's search had no such random structures.", "To scale any error here, 0.1 eV is 4.9% of this crystal's gap in HSE06. The tests and other runs of ours that the methods' notes cite mostly used earlier builds of the programs."], "on r²SCAN": ["The band edges are HSE06's, by our DFT code, 2.0 eV apart, with the top placed by VASP. Aligned by the mean electrostatic potential, HSE06's valence-band top lies 0.82 eV below r²SCAN's, and its conduction-band bottom 0.42 eV above r²SCAN's, whose gap is 0.79 eV with the supercell's settings. Unless it is said below, a deep level stays put while those edges move, so its depth changes by that edge's shift.", "The defect's levels aren't settled, since at a charge of +2 a rearrangement reached the far half of the cell. Started from the same rearrangement, the perfect supercell gains nothing that matters in PBEsol, so the rearrangement is the defect's own, and reaches too far for this cell.", "The study goes on without counting those runs of the defect, so none of the numbers below is settled. As the Fermi level rises through the gap, the defect's charge goes from +3 to +1, then 0. (+3/+1) lies 0.30 eV above the valence-band top and 1.74 eV below the conduction-band bottom. It takes more than one electron at once, but there the charge +2 lies 0.09 eV higher, so near that a negative U isn't shown. (+1/0) lies 1.00 eV above the valence-band top and 1.03 eV below the conduction-band bottom.", "At a charge of +3, with one unpaired electron and 66% of the atoms' spin on one Mo, it has 3 O at 1.91 to 2.03 Å, and one Cu atom has moved 1.7 Å away from it. At a charge of +1, with one unpaired electron and 60% of the atoms' spin on one Mo, it has 2 O at 1.89 to 2.00 Å, and 4 Cu atoms have moved 0.8 to 1.0 Å off their sites. At a charge of 0, it has 2 O at 1.86 to 2.01 Å, and one O atom has moved 1.1 Å off its site.", "Formation energy, not settled: 7.34 eV with the Fermi level in mid-gap (5.75 eV at the valence-band top and 7.34 eV at the conduction-band bottom), under the conditions of growth that favour the defect most, with a chemical potential, counted from the element at 0 K, of −3.67 eV for Mo, in equilibrium with elemental Cu, solid CuO from the Materials Project and solid CuMoO₄ from the Materials Project. These energies put the crystal 34 meV per atom above its competing phases of other formulas, so it is taken as level with them, which narrows the chemical potentials' range or fixes them.", "At a charge of +1 the defect can capture an electron from the conduction-band bottom, which frees 1.03 eV. Its luminescence isn't settled, since its levels aren't, so these numbers are only for information. The atoms then move, by 2.7 amu^½ Å in mass-weighted distance, and give 0.11 eV to phonons, so the emission peaks at 0.92 eV. Of that relaxation, 0.02 eV is the correction for the cell's size, mostly for the ions' polarisation beyond it. The motion and its forces are only those within the cell. By the forces that set off that motion, the phonons' mean energy is 28 meV, and so the Huang–Rhys factor is 3.7. That makes the band 0.13 eV wide at half its height in the cold, and 0.18 eV at 300 K. The two states' parabolas cross 2.0 eV up, which is the classical barrier to capture without light. Any error in HSE06's gap passes into these energies.", "At a charge of +2 and 0 at least one starting structure didn't settle, or moved atoms too far out for this cell, and is left out. Where Mo has a partly filled d or f shell, its levels are less sure, since r²SCAN misplaces such a shell. The spin isn't settled, since with three unpaired electrons the charge of +1 lies only about 0.01 eV higher than with one. No run was made at a negative charge, since the search stops where PBEsol shows no level of the defect's own for more electrons, so such a state isn't ruled out. That near the valence-band top, and at so high a charge, (+3/+1) may not lie in the gap at all, given the error of the correction for the cell's size.", "These further numbers aren't settled. Another state at a charge of +2 isn't counted, since a rearrangement reached the far half of the cell. If it is counted, then by r²SCAN's own states, at +4, +3, +2, +1 and 0, the uncounted state at a charge of +2 misses being stable by 0.16 eV.", "The chemical potentials rest on energies at 0 K in r²SCAN, by our DFT code, of the elements, the host and any competing phases, each relaxed within its symmetry and searched for lower magnetic states in small cells. Those phases were picked from lists of known and predicted crystals by earlier calculations and learned potentials' estimates, so one may have been missed. Unmeasured cells that seem to be only the host with a little of the guest weren't counted."], "on HSE06": ["The defect's levels aren't settled, since at a charge of +2 a rearrangement reached the far half of the cell. Started from the same rearrangement, the perfect supercell gains nothing that matters in PBEsol, so the rearrangement is the defect's own, and reaches too far for this cell. The study goes on without counting those runs of the defect, so none of the numbers below is settled.", "Our DFT code then relaxed the perfect cell and seven of the defect's structures in HSE06, on the same lattice. The perfect cell's atoms moved by up to 0.01 Å, which gained 0.01 eV, and the defect's structures were given the same moves beforehand. The valence-band top is the perfect cell's highest level, moved by HSE06's step from its k-point to the true top, and the gap of 2.0 eV is HSE06's by our DFT code.", "At each structure's end our DFT code searched for a lower electronic state, with the net spin free. The atoms were held in that search, so it can miss a state that is lower only once they have moved. At a charge of +4 the state that counts is that search's, with opposed moments and no net spin, and lies 0.06 eV below the state with no net spin from which the search began, which is part of its gain on relaxing.", "As the Fermi level rises through the gap, the defect's charge goes from +2 to +1, then 0. (+2/+1) lies 0.52 eV above the valence-band top and 1.51 eV below the conduction-band bottom. (+1/0) lies 1.33 eV above the valence-band top and 0.70 eV below the conduction-band bottom.", "Counting from the valence-band top, the study from r²SCAN's energies, in the same gap, has (+3/+1) at 0.30 eV; (+1/0) at 1.00 eV.", "At a charge of +2, with four unpaired electrons and 64% of the atoms' spin on one Mo, it has 2 O at 1.95 to 2.01 Å, and one Cu atom has moved 2.2 Å away from it. At a charge of +1, with three unpaired electrons and 71% of the atoms' spin on one Mo, it has 2 O at 1.96 to 2.03 Å and 1 Cu at 2.36 Å, and one Cu atom has moved 2.0 Å away from it. At a charge of 0, it has 2 O at 1.82 to 1.99 Å, and one O atom has moved 1.0 Å off its site.", "The defect's own relaxation in HSE06 gained 0.24 eV at +4, 0.15 eV at +3, 0.68 eV at +2, 0.17 eV at +1 and 0.16 eV at 0.", "At a charge of +2 the defect can capture an electron from the conduction-band bottom, which frees 1.51 eV. Its luminescence isn't settled, since its levels aren't, so these numbers are only for information. The atoms then move, by 10.2 amu^½ Å in mass-weighted distance, and give 0.41 eV to phonons, so the emission peaks at 1.10 eV. Of that relaxation, 0.02 eV is the correction for the cell's size, mostly for the ions' polarisation beyond it. The motion and its forces are only those within the cell. By the forces that set off that motion, the phonons' mean energy is 26 meV, and so the Huang–Rhys factor is 16. That makes the band 0.24 eV wide at half its height in the cold, and 0.36 eV at 300 K. The two states' parabolas cross 0.73 eV up, which is the classical barrier to capture without light. Any error in HSE06's gap passes into these energies.", "At a charge of +2 and 0 at least one starting structure didn't settle, or moved atoms too far out for this cell, and is left out. Where Mo has a partly filled d or f shell, its levels are less sure, since its starting structures and spins come from semilocal functionals, and a hybrid too can misplace such a shell. No run was made at a negative charge, since the search stops where PBEsol shows no level of the defect's own for more electrons, so such a state isn't ruled out.", "These further numbers aren't settled. Another state at a charge of +2 isn't counted, since a rearrangement reached the far half of the cell before the hybrid's own relaxation. If it is counted, then by HSE06's own states, at +4, +3, +2, +1 and 0, the uncounted state at a charge of +2 misses being stable by 0.42 eV.", "At a charge of +2 and +1 it has in effect taken one Cu's site in the first supercell, so the atom without a site is the host's."], "on DD-RSH-CAM": ["The defect's levels aren't settled, since at a charge of +2 a rearrangement reached the far half of the cell. Started from the same rearrangement, the perfect supercell gains nothing that matters in PBEsol, so the rearrangement is the defect's own, and reaches too far for this cell. The study goes on without counting those runs of the defect, so none of the numbers below is settled.", "Our DFT code then relaxed the perfect cell and eight of the defect's structures in DD-RSH-CAM, on the same lattice. The perfect cell's atoms moved by up to 0.01 Å, which gained 0.01 eV, and the defect's structures were given the same moves beforehand. The valence-band top is the perfect cell's highest level, moved by DD-RSH-CAM's step from its k-point to the true top, and the gap of 2.3 eV is DD-RSH-CAM's by our DFT code. DD-RSH-CAM's share of exact exchange falls from 100% at short range to 12% at long range, which is the inverse of the crystal's electronic permittivity, and is half way between at 0.3 Å. In our tests DD-RSH-CAM gives Cu₂O its measured gap, but makes those of CuCl, CuBr and CuI 0.5 to 0.8 eV too wide.", "At each structure's end our DFT code searched for a lower electronic state, with the net spin held, since that search didn't finish in the perfect cell. The atoms were held in that search, so it can miss a state that is lower only once they have moved. For the states that count it found none more than 0.03 eV lower.", "At a charge of +2 the defect was also relaxed from the structure and spin that it has in HSE06, which gave no clearly lower state that it holds tightly.", "As the Fermi level rises through the gap, the defect's charge goes from +2 to +1, then 0. (+2/+1) lies 1.77 eV above the valence-band top and 0.57 eV below the conduction-band bottom. (+1/0) isn't settled: at a charge of 0, a further electron may well be held like the one before it, but this method can't show by how much. It isn't known whether the defect can turn negative.", "Counting from the valence-band top, the study from r²SCAN's energies, in HSE06's gap of 2.0 eV, has (+3/+1) at 0.30 eV; (+1/0) at 1.00 eV. That puts (+3/+1) 1.74 eV and (+1/0) 1.03 eV below HSE06's conduction-band bottom.", "At a charge of +2, with four unpaired electrons, it has 2 O at 1.98 Å, and one Cu atom has moved 2.3 Å away from it. At a charge of +1, with three unpaired electrons, it has 2 O at 1.94 to 2.03 Å, and one Cu atom has moved 2.0 Å away from it.", "The defect's own relaxation in DD-RSH-CAM gained 0.45 eV at +4, 0.38 eV at +3, 1.30 eV at +2, 0.38 eV at +1 and 0.43 eV at 0.", "At a charge of +1 the defect can capture a hole from the valence-band top, which frees 1.77 eV. Its luminescence isn't settled, since in one parabola the forces would account for under half of the relaxation within the cell (as where a bond forms or breaks, or more rarely where one k-point sets the two states' unlike orientations apart in energy). The atoms then move, by 13.9 amu^½ Å in mass-weighted distance. Any error in DD-RSH-CAM's gap passes into these energies.", "At a charge of +2 and 0 at least one starting structure didn't settle, or moved atoms too far out for this cell, and is left out. Where Mo has a partly filled d or f shell, its levels are less sure, since its starting structures and spins come from semilocal functionals, and a hybrid too can misplace such a shell. ", "These further numbers aren't settled. Another state at a charge of +2 isn't counted, since a rearrangement reached the far half of the cell before the hybrid's own relaxation. If it is counted, then by DD-RSH-CAM's own states, at +4, +3, +2, +1 and 0, (+1/0) lies 0.49 eV inside the conduction band, and the uncounted state at a charge of +2 misses being stable by 0.47 eV.", "At a charge of +2 and +1 it has in effect taken one Cu's site in the first supercell, so the atom without a site is the host's."]}, "run_times": ["HSE06 single point, with a search for lower states, in our DFT code, 2 runs (54 to 55 atoms): 329 to 1,141 s each on 8 vCPUs (AMD EPYC, Intel Xeon).", "HSE06 relaxation, with a search for lower states, in our DFT code, 9 runs (54 to 55 atoms): 165 to 4,793 s each on 8 vCPUs (AMD EPYC, Intel Xeon).", "HSE06 band edges of the host in our DFT code (6 atoms): 7 s on 16 vCPUs (AMD EPYC).", "DD-RSH-CAM single point, with a search for lower states, in our DFT code, 2 runs (54 to 55 atoms): 2,139 to 2,319 s each on 8 vCPUs (AMD EPYC).", "DD-RSH-CAM relaxation, with a search for lower states, in our DFT code, 11 runs (54 to 55 atoms): 234 to 15,298 s each on 8 vCPUs (AMD EPYC, Intel Xeon).", "DD-RSH-CAM band edges of the host in our DFT code (6 atoms): 8 s on 16 vCPUs (AMD EPYC)."]}